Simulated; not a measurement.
{"formula": "Li2CeNdO2Te2", "space_group": "P4mm", "property": "effective masses", "method": {"name": "r²SCAN without spin–orbit coupling or phonons, as the bare bands' conductivity masses, averaged over each edge's carriers at 300 K", "program": "Our DFT code and BoltzTraP2 26.3.1"}, "notes": ["A carrier's mass is the harmonic mean over directions.", "The distance to the next band is the least at one k-point, among the states within 0.1 eV of the edge.", "The masses are averaged over magnetic domains.", "Spin–orbit coupling on its heavy atoms can change the masses markedly.", "Real 4f levels, which are left out, can lie within the gap, and then take the place of a band edge.", "The moments are held in their order, which a real crystal may have lost at 300 K. Another order, even of nearly the same energy, can halve or double a heavy mass.", "Values are capped at 50 mₑ. A heavier mass is only rough, and the interpolation's noise can make it far too light.", "The magnetic cell is 4 times as large as the crystal's primitive cell. That folds the bands, so the next band can be the same one, brought from another wavevector.", "The remaining notes are on the crystal's structure and ground state.", "Nd is calculated as trivalent, with its 4f electrons held in the core, so their moment and levels are left out. Its PAW file is pslibrary's, regenerated with an added f projector that was set by agreement with VASP.", "r²SCAN leaves the 4f electron of trivalent Ce at the Fermi level, which can make an insulator a metal. A partly filled 4f shell has several states in r²SCAN, and a calculation can end in one that is up to 0.1 eV per atom above the lowest.", "With spin–orbit coupling a gap in r²SCAN is usually too narrow, so it needn't be nearer the real one than the gap without.", "The ground state's values with spin–orbit coupling are our DFT code's without it, plus the changes that VASP finds in r²SCAN, since our DFT code can't add it with our PAW files that hold 4f electrons in the core.", "r²SCAN can choose the wrong magnetic order, or give one to a crystal that really has none."], "caution": "Some of these results are doubtful; see the notes after them.", "values": {"electron_mass_mₑ": 4.8, "electron_masses_by_direction_mₑ": {"in the ab plane": 6.2, "along c": 3.3}, "electron_density_of_states_mass_mₑ": 7.0, "effective_density_of_conduction_states_at_300_K_per_cm3": 4.6e+20, "distance_to_the_next_conduction_band_of_its_spin_eV": 0.0, "hole_mass_mₑ": "over 50", "hole_masses_by_direction_mₑ": {"in the ab plane": "over 50", "along c": "over 50"}, "hole_density_of_states_mass_mₑ": 17, "effective_density_of_valence_states_at_300_K_per_cm3": 1.7e+21, "distance_to_the_next_valence_band_of_its_spin_eV": 0.01}, "structure": {"cell": {"a": 4.18, "c": 9.635}, "sites": [["Li", "2c", 0.5, 0, 0], ["Ce", "1a", 0, 0, 0.3831], ["Nd", "1b", 0.5, 0.5, 0.6171], ["O", "2c", 0.5, 0, 0.5002], ["Te", "1a", 0, 0, 0.8144], ["Te", "1b", 0.5, 0.5, 0.1825]], "relaxed_in": "r²SCAN", "starting_structure": "a calculated one from the Open Quantum Materials Database"}, "ground_state": {"method": "r²SCAN", "program": "our DFT code", "energy_above_hull_meV_per_atom": 12, "magnetic_order_without_the_4f_moments_of_Nd": "antiferromagnetic", "kind_of_order_is_decided_in_this_method": false}, "notes_on_the_results": {"notes": ["Holes: 63 mₑ in the ab plane and 1400 along c, with a harmonic mean of 93. Their density-of-states mass, with all bands and valleys, is 16.8 mₑ. At the edge's own wavevector, the next band of its spin lies 0.07 eV lower. Among the states within 0.1 eV of the edge, that vertical distance falls to about 0.01 eV.", "HSE06 puts a band edge in another valley, so the masses may differ from these.", "The gap of these bands, 0.87 eV, is well under HSE06's, 2.65, so their edges may be other states than the real ones, or have other shapes.", "The conduction band may be cerium's 4f, which r²SCAN misplaces.", "The remaining notes are on the crystal's structure and ground state.", "The magnetic order is undecided, since the states that were compared may fill their orbitals differently.", "The ground state's band edges weren't searched for again with spin–orbit coupling, so its gap with that may be too wide.", "Beside the open 4f shell of trivalent Ce, the gap in r²SCAN usually opens at the 4f levels, and one of this size was typically a third of HSE06's in our tests."], "on_the_method": {"known_error": "We have no test on magnets or on bands as narrow as its electrons' and holes', whose masses depend strongly on the functional, and whose real carriers often hop as small polarons."}}, "run_times": {"this_property": ["Our DFT code, r²SCAN single point with band energies, 6 runs (32 atoms, 72 k-points, spin-polarised): from 15 min (bands at 1 k-point) to 34 min (bands at 320 k-points) on 16 vCPUs (Intel Xeon), summing to 2.6 h.", "BoltzTraP2, band interpolation and Boltzmann transport (32 atoms, 22 bands, 255 irreducible k-points): 4 s on 4 vCPUs (AMD EPYC).", "Together these used 41 vCPU-hours."]}}